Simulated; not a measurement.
{"title": "A matched pair for the selective deposition of HfO₂: HfCl₄, with aniline as the inhibitor, on Cu(111) and on dried SiO₂", "precursor": "HfCl₄ [hafnium tetrachloride]", "inhibitor": "aniline", "co-reactant": "H₂O [water]", "series": ["Selective deposition: HfCl₄ [hafnium tetrachloride], after aniline, on two surfaces. The first is bare Cu(111), and the second is each member in turn"], "method": "Plane-wave PAW DFT, on periodic slabs. Learned potentials quenched any glass and proposed the poses and paths, and r²SCAN+rVV10 refined the lowest, so it gives the structures, bond lengths and charges. The other functionals' energies are single points on those structures, with hybrids only where the slab has a gap. A lower pose or path may exist, and only a few sorts of first reaction were searched. On a layer those were up to three sorts at what is left of the surface, and one attack on the inhibitor.", "known_errors": "Such calculations failed our test of whether they predict a measured selectivity. A kinetic rule, which we fixed beforehand, turned their energies into a call of growth on one surface, on the other, or with no selectivity. It was right for 22 of 50 published cases (44%), where always saying “no selectivity” is right for 25. Of the 25 selective cases it got 6 and had 3 backwards, and it called 9 of the other 25 selective. Where all the functionals agreed it was right for 19 of 38. On 24 further cases it got 11, as does that same guess. This tests the slabs, the energies and that rule together, and says nothing of any one energy's accuracy. The simpler comparisons of rates that are given here weren't tested themselves, and neither they nor the methods' agreement should be read as a forecast of whether or where a film grows. Each surface is one small, ideal patch, which is taken to stay as it is. A rate is that of the most reactive site that was found, however scarce, so a face with few such sites can seem as reactive as one with many. Steps, grain boundaries, dirt, later reactions, the precursor's decomposition in the gas and the growth of nuclei are left out, so a ratio of first steps' rates isn't a film's selectivity. This method's transition states missed our check against measurements: r²SCAN+rVV10 put 18 of 19, mostly of small molecules on silicon and metals, lower against the gas than experiments do, and was off by 0.38 eV on average (76% of their mean size, or 3.7 decades in a rate at 250 °C), and rev-vdW-DF2 by 0.30 eV (59%). A second check judged r²SCAN+rVV10's mean errors by pass marks that we fixed beforehand. Its measurements are mostly of small molecules, and its desorptions mostly of weakly bound ones, near 200 K. The 55 free-energy barriers to desorption from metals were 22% off, mostly too high, which passes, but is no better than guessing one value for all (rev-vdW-DF2 was 30% off, mostly too low, and misses). Without Au and Ag r²SCAN+rVV10's error is 32%, which would miss. The 31 on bare oxides and graphite were 18% off, which passes (rev-vdW-DF2 was 29% off, and misses). The 20 prefactors of desorption were 1.5 decades off, mostly too high, which only just passes, but is no better than guessing one value for all. The 16 free-energy barriers to a first reaction on metals were 26% off, mostly too low, which misses (rev-vdW-DF2 was 26% off, mostly too low, and misses). The 14 free-energy barriers to a layer's decomposition on metals were 51% off, mostly too high, which misses, and is no better than guessing one value for all (rev-vdW-DF2 was 50% off, and misses). The worst was four times too high, in a perfect layer that left its fragments no free site, and 3 more layers gave no value. The 10 chances that a precursor reacts at a collision were 4.2 decades off, too high in 8, which misses, and is no better than guessing one value for all (rev-vdW-DF2 was 4.0 decades off, too high in 8, and misses). About half of those references are our estimates from the dose that saturates a face, whereas the calculation is for its best site. The 12 chances that H₂ or CH₄ reacts at a collision with a metal were 1.6 decades off, too high in 12, which passes (rev-vdW-DF2 was 1.0 decades off, too high in 10, and passes). The 43 full layers' densities were 27% off, which misses. On metals the outcome was right for 42 of 43 molecules that react on heating, and 18 of 27 that leave whole, which misses. Another 5 of its slowest cases hadn't ended. No rate was checked for a precursor of Mo, Ru or Hf, on a native oxide, or for any precursor on a layer. The dried SiO₂ slab isn't in its lowest form. The values here count from the slab as it was prepared, unless they say otherwise. ", "definitions": "Energies are electronic ones, in eV, with no zero-point term. A binding energy, a top and a reaction energy count from the surface and the molecule apart, and are negative where they lie lower. A reaction's top is its highest saddle, or what stands in for one, and its products may lie higher still. Its barrier is that top above the whole molecule's bound state, as it's given. No barrier was searched between that state and the gas or a path's start, so the desorption barrier is taken as the binding's size. A reaction's values are those of the site where its path was followed, and its product may lie lower at another. A table of the fastest reaction's rates takes each method's own fastest at each temperature. But on a layer each reaction's way in from the gas was followed too, and gives the top where it's the harder step. A layer's loss counts from the intact layer, with any co-reactant apart. It's that of one of the better-held molecules, so a weaker one may go sooner, and the last ones later. A method that has no value for it is given r²SCAN+rVV10's in the fates. Those and the uptakes are a freshly dosed layer's, before any co-reactant. A star marks what is bound to the surface, and ·H a molecule or ligand that has taken up a hydrogen.", "rates": {"about": "Rates are by transition-state theory, from each named method's energies on r²SCAN+rVV10's structures, with a value for each temperature. The spread is the range of the methods' logarithms. rev-vdW-DF2 and optB88-vdW are close kin, so their agreement shows little. Gases are ideal, with their translation, rigid rotation, symmetry number and spin. Calculated vibrations are r²SCAN+rVV10's harmonic ones, of the whole molecule and of the surface's light atoms that it engages. A small imaginary one counts as real, and any under 50 cm⁻¹ is raised to that. Vibrations from the clean face are r²SCAN+rVV10's harmonic ones for the same sort of state without the inhibitor, so they leave out any entropy that crowding takes. Estimated vibrations come from a rule of ours, which turns a gas's rigid motions into soft vibrations and is fitted to calculated ones, so their prefactors are only typical ones. On 919 calculated states, most of them outside that fit, it misses the free energy's thermal part by 12% on average (about 13-fold in a rate at 280 °C), and by far more with bulky ligands, so it's shifted to match a like calculated state where there is one. Every site is taken to cover 0.2 nm², to match the calculated one, to ignore its neighbours and to trap each molecule that strikes it while it's empty. Desorption follows from that by detailed balance. “At once” marks a constant over kT/h, about 10¹³ s⁻¹, where this theory fails and no spread is given. A reaction's rate is how fast an unreacted site is converted for good, if that were its only reaction. A product can fall back until its by-product leaves, or until a further step uses it up, which is assumed to take a second. Only the time that a site spends unreacted is counted, unless a reaction's note says otherwise, so a rate can exceed that step's. A layer's group that leaves as a molecule counts as lost only once it's in the gas. An H atom that splits off an arriving molecule on a metal is assumed not to return. The rate includes the wait for a molecule, so it can't exceed the collisions, and methods that all reach that limit may still differ on the barrier. Tunnelling, other conformers and a weakly bound molecule's free gliding are left out, so the spread isn't the whole error. These are single steps on an ideal face, and not rates of growth.", "celsius": [150, 250, 350], "pressures_Pa": {"precursor": 10, "inhibitor": 100, "co-reactant": 100}}, "surfaces": {"Cu(111)": {"is": "bare Cu(111)", "work_function_eV": {"r²SCAN+rVV10": 4.93}}, "dried SiO₂": {"is": "dried amorphous SiO₂, with strained, exposed Si and 1.4 free OH per nm²", "note": "This is one patch of 1.5 nm² of one glass, whose sites differ from each other and from other patches'. It has strained small rings, and hollows about 5 Å deep. Its two silanols are a vicinal pair, with no hydrogen bond. One top Si is strongly flattened, and may be unusually reactive.", "slab's_band_edges_from_the_vacuum_eV": {"r²SCAN+rVV10": {"highest_filled": -8.0, "lowest_empty": -2.2}, "HSE06-D3(BJ)": {"highest_filled": -8.93, "lowest_empty": -2.02}}}}, "precursor_on_the_clean_surfaces": {"Cu(111)": {"cell": "0.88 nm², 64 atoms before the gas, 4×4 k-points and 510 eV", "whole_molecule": {"held_by": "4 bonds between its Hf and the face's Cu and 3 bonds between its Cl and the face's Cu", "shortest_distances_Å": {"its Hf to the face's Cu": 2.51, "its Cl to the face's Cu": 2.43}, "its_most_stretched_bond": "Hf–Cl, by 8%", "bader_charge_of_the_bound_molecule_e": -0.3, "binding_energy_eV": {"r²SCAN+rVV10": -1.24, "rev-vdW-DF2": -0.72, "optB88-vdW": -0.78, "spread": "0.52 eV (42%)"}, "vibrations": "calculated", "desorption": {"log10_prefactor_per_second_at_250_C": 16.5, "log10_rate_constant_per_second": {"r²SCAN+rVV10": [3.0, 5.6, 7.4], "rev-vdW-DF2": [9.2, 10.6, 11.6], "optB88-vdW": [8.5, 10.1, 11.1], "spread": [6.2, 5.0, 4.2]}}}, "fastest_reaction_by_r²SCAN+rVV10_at_250_C": {"equation": "HfCl₄ → HfCl₃* + Cl*", "doubts": ["Some of these results are doubtful; see the notes after them."], "sort": "scission of its Hf–Cl bond", "lengths_at_its_top_Å": {"Hf–Cl, parting": 2.95}, "bader_charge_of_the_gas's_atoms_at_its_end_e": -0.21, "reaction_energy_eV": {"r²SCAN+rVV10": -1.19, "rev-vdW-DF2": -0.71, "optB88-vdW": -0.77, "spread": "0.48 eV (40%)"}, "vibrations": "calculated", "log10_prefactor_per_second_at_250_C": 12.8, "notes_on_the_results": {"doubts": ["By r²SCAN+rVV10 at 250 °C its product mostly falls back, so its rate rests on the assumed further step, and would be higher if that is quicker, as when its parts move apart on the metal or one of them desorbs."]}}}, "dried SiO₂": {"whole_molecule": {"held_by": "1 bond between its Hf and the face's O and 2 hydrogen bonds between its Cl and the face's H", "shortest_distances_Å": {"its Hf to the face's O": 2.3, "its Cl to the face's H": 2.4}, "bader_charge_of_the_bound_molecule_e": -0.02, "binding_energy_eV": {"r²SCAN+rVV10": -1.23, "rev-vdW-DF2": -1.0, "optB88-vdW": -1.25, "HSE06-D3(BJ)": -1.35, "ωB97M-V": -1.3, "spread": "0.35 eV (28%)"}, "vibrations": "calculated", "desorption": {"log10_prefactor_per_second_at_250_C": 17.1, "log10_rate_constant_per_second": {"r²SCAN+rVV10": [3.9, 6.4, 8.1], "rev-vdW-DF2": [6.5, 8.6, 9.9], "optB88-vdW": [3.5, 6.2, 7.9], "HSE06-D3(BJ)": [2.3, 5.2, 7.1], "ωB97M-V": [2.9, 5.7]}}}, "fastest_reaction_by_r²SCAN+rVV10_at_250_C": {"equation": "HfCl₄ → HfCl₃* + Cl*, opening one of the face's Si–O bonds", "doubts": ["Some of these results are doubtful; see the notes after them."], "sort": "scission of its Hf–Cl bond", "lengths_at_its_top_Å": {"Hf–Cl, parting": 2.45, "O–Si, parting": 3.19, "Hf–O, forming": 1.95, "Cl–Si, forming": 2.91}, "bader_charge_of_the_gas's_atoms_at_its_end_e": -0.16, "reaction_energy_eV": {"r²SCAN+rVV10": -2.96, "rev-vdW-DF2": -2.61, "optB88-vdW": -2.88, "HSE06-D3(BJ)": -3.22, "ωB97M-V": -2.95, "spread": "0.61 eV (21%)"}, "vibrations": "calculated", "log10_prefactor_per_second_at_250_C": 12.9, "notes_on_the_results": {"doubts": ["One of its bonds parts where no saddle was located, so its saddle is that of another stage."]}}, "other_reactions": [{"equation": "O–H* + HfCl₄ → O–HfCl₃* + HCl", "doubts": ["Some of these results are doubtful; see the notes after them."], "r²SCAN+rVV10": {"reaction_energy_with_the_by_product_in_the_gas_eV": -0.32}, "notes_on_the_results": {"doubts": ["Another proposed path, which might be lower, came to nothing in DFT."]}}, {"equation": "HfCl₄ → HfCl₃* + Cl*", "doubts": ["Some of these results are doubtful; see the notes after them."], "r²SCAN+rVV10": {"reaction_energy_eV": -2.37}, "notes_on_the_results": {"doubts": ["Its path passes through a minimum at -1.54 eV in r²SCAN+rVV10, and its rate includes the wait there, with another state's vibrations standing in for that minimum's."]}}]}}, "inhibitor_on_the_clean_surfaces": {"Cu(111)": {"cell": "0.88 nm², 64 atoms before the gas, 4×4 k-points and 510 eV", "whole_molecule": {"held_by": "1 bond between its N and the face's Cu", "shortest_distances_Å": {"its N to the face's Cu": 2.21}, "bader_charge_of_the_bound_molecule_e": 0.06, "binding_energy_eV": {"r²SCAN+rVV10": -1.18, "rev-vdW-DF2": -0.86, "optB88-vdW": -0.96, "spread": "0.32 eV (27%)"}, "vibrations": "calculated", "desorption": {"log10_prefactor_per_second_at_250_C": 17.2, "log10_rate_constant_per_second": {"r²SCAN+rVV10": [4.3, 6.8, 8.4], "rev-vdW-DF2": [8.1, 9.8, 11.0], "optB88-vdW": [6.9, 8.9, 10.2], "spread": [3.8, 3.0, 2.6]}}}, "fastest_reaction_by_r²SCAN+rVV10_at_250_C": {"equation": "aniline → NHPh* + H*, by N–H scission", "doubts": ["Some of these results are doubtful; see the notes after them."], "sort": "scission of its N–H bond", "lengths_at_its_top_Å": {"N–H, parting": 1.62}, "bader_charge_of_the_gas's_atoms_at_its_end_e": -0.78, "vibrations": "calculated", "log10_prefactor_per_second_at_250_C": 12.5, "notes_on_the_results": {"doubts": ["By r²SCAN+rVV10 at 250 °C its H could return within a second, so its rate holds only if that H is carried off.", "Its reaction energy is that of a lower form of the product, to which no way was calculated."]}}, "other_reactions": [{"equation": "aniline → C₆H₆N* + H*, by C–H scission"}]}, "dried SiO₂": {"whole_molecule": {"held_by": "1 bond between its N and the face's Si and 1 hydrogen bond between its H and the face's O", "shortest_distances_Å": {"its N to the face's Si": 1.92, "its H to the face's O": 2.27}, "its_most_stretched_bond": "N–C, by 5%", "bader_charge_of_the_bound_molecule_e": 0.08, "binding_energy_eV": {"rev-vdW-DF2": -1.64, "optB88-vdW": -1.87, "HSE06-D3(BJ)": -1.85, "ωB97M-V": -1.86}, "vibrations": "calculated", "desorption": {"log10_prefactor_per_second_at_250_C": 18.4, "log10_rate_constant_per_second": {"rev-vdW-DF2": [0.6, 4.0, 6.3], "optB88-vdW": [-2.1, 1.9, 4.5], "HSE06-D3(BJ)": [-1.9, 2.0, 4.6], "ωB97M-V": [-2.0, 1.9, 4.5]}}}, "fastest_reaction_by_r²SCAN+rVV10_at_250_C": {"equation": "aniline → NHPh* + H*, by N–H scission, opening one of the face's Si–O bonds", "doubts": ["Some of these results are doubtful; see the notes after them."], "sort": "scission of its N–H bond", "lengths_at_its_top_Å": {"N–H, parting": 1.1, "O–Si, parting": 2.35, "H–O, forming": 1.49, "N–Si, forming": 1.84}, "bader_charge_of_the_gas's_atoms_at_its_end_e": -0.11, "vibrations": "calculated", "log10_prefactor_per_second_at_250_C": 13.1, "notes_on_the_results": {"doubts": ["By r²SCAN+rVV10 at 250 °C its product mostly falls back, so its rate rests on the assumed further step, and would be higher if that is quicker."]}}}}, "inhibitor_layers": {"Cu(111)": {"form": "a layer of C₆H₆N from aniline, held by N–Cu bonds (aniline → C₆H₆N* + ½ H₂)", "height_Å": 6.4, "bonds_to_the_face": {"N–Cu": {"for_each_molecule": 2.0, "mean_Å": 2.04}}, "share_of_the_face_hidden_from_above": 1.0, "widest_opening_from_above_Å": 0.1, "widest_opening_with_one_missing_Å": 1.8, "energy_of_adding_the_first_eV": {"r²SCAN+rVV10": -0.46, "rev-vdW-DF2": -0.1, "optB88-vdW": -0.18, "spread": "0.36 eV (78%)"}, "loss_by_H₂O": {"equation": "C₆H₆N* + H₂O → aniline + OH*", "doubts": ["Some of these results are doubtful; see the notes after them."], "reaction_energy_with_the_by_product_in_the_gas_eV": {"r²SCAN+rVV10": 0.24, "rev-vdW-DF2": 0.18, "optB88-vdW": 0.34, "spread": "0.16 eV (67%)"}, "the_same_with_the_product_settled_to_a_lower_form_which_the_rates_do_not_use_eV": {"r²SCAN+rVV10": 0.1, "rev-vdW-DF2": 0.03, "optB88-vdW": 0.17, "spread": "0.14 eV (140%)"}, "vibrations": "calculated", "log10_rate_per_molecule_per_second": {"r²SCAN+rVV10": [0.7, 0.9, 1.0], "rev-vdW-DF2": [-0.9, -0.4, 0.0], "optB88-vdW": [-0.5, 0.0, 0.3], "spread": [1.6, 1.3, 1.0]}, "notes_on_the_results": {"doubts": ["The layer is crowded, in that its weakest molecule gains 0.6 eV less than a lone one in r²SCAN+rVV10. Any one molecule's loss can relieve that, so a fast loss may only thin the layer."]}}, "notes_on_the_results": {"doubts": ["At 200 °C, with the inhibitor at 100 Pa and what it gives off at 0.1 Pa, this layer's free energy is about 1.2 eV a cell above that of the clean face, by r²SCAN+rVV10 and a lone molecule's thermal terms. So it would fill only with more of the inhibitor, or less of that gas."]}}, "dried SiO₂": {"form": "a layer of C₆H₆N and H from aniline, held by N–Si bonds, in which each molecule has opened one of the face's own bonds (aniline → C₆H₆N* + H*)", "doubts": ["Some of these results are doubtful; see the notes after them."], "molecules_in_the_cell": 2, "molecules_per_nm2": 1.4, "height_Å": 2.9, "bonds_to_the_face": {"N–Si": {"for_each_molecule": 1.0, "mean_Å": 1.72}}, "hydrogen_bonds": {"the face's O–H to its N": {"for_each_molecule": 0.5, "mean_Å": 1.77}}, "share_of_the_face_hidden_from_above": 0.47, "widest_opening_from_above_Å": 5.3, "widest_opening_with_one_missing_Å": 9.9, "face's_protons_left_in_the_cell": {"O–H": 4}, "energy_of_adding_the_first_eV": {"r²SCAN+rVV10": -2.66, "rev-vdW-DF2": -2.34, "optB88-vdW": -2.59, "HSE06-D3(BJ)": -2.81, "ωB97M-V": -2.67, "spread": "0.47 eV (18%)"}, "notes_on_the_results": {"doubts": ["The layer that we call full hides 47% of the face, not counting the face's own groups, and has an opening 5.3 Å wide. One more molecule can be added, and only our criterion on its energy stops the layer there.", "Its first molecule's energy is -2.66 eV in r²SCAN+rVV10, where the separate calculation of its reactions on the clean face gave -1.99, at another site or in another pose or cell.", "The layer with a hole lies 1.3 eV above the best packing of as many molecules, and one of its face's atoms is 2.4 Å from its place on the clean face. So the hole may be more reactive than a site that was never filled."]}}}, "precursor_on_a_full_layer": {"dried SiO₂": {"note": "These take the layer as given, though r²SCAN+rVV10 doesn't show it to stay at 350 °C.", "not_searched": ["The clean face's reaction HfCl₄ → HfCl₃* + Cl* wasn't searched here."], "whole_molecule": {"held_by": "bonding of its Hf to the face's O and hydrogen bonding of its Cl to an inhibitor's H", "shortest_distances_Å": {"its Cl to an inhibitor's H": 2.52, "its Hf to the face's O": 2.3}, "height_of_its_Hf_above_the_undisturbed_layer's_highest_heavy_atom_Å": -0.9, "bader_charge_of_the_bound_molecule_e": -0.06, "binding_energy_eV": {"r²SCAN+rVV10": -1.19, "rev-vdW-DF2": -0.9, "optB88-vdW": -1.18, "HSE06-D3(BJ)": -1.32, "ωB97M-V": -1.36, "spread": "0.46 eV (39%)"}, "vibrations": "estimated", "desorption": {"log10_prefactor_per_second_at_250_C": 18.0, "log10_rate_constant_per_second": {"r²SCAN+rVV10": [3.8, 6.5, 8.3], "rev-vdW-DF2": [7.3, 9.3, 10.7], "optB88-vdW": [3.9, 6.6, 8.4], "HSE06-D3(BJ)": [2.3, 5.3, 7.3], "ωB97M-V": [1.8, 4.9, 7.0], "spread": [5.5, 4.4, 3.7]}}}, "fastest_reaction_by_r²SCAN+rVV10_at_250_C": {"equation": "O–H* + HfCl₄ → O–HfCl₃* + HCl", "sort": "exchange of its Cl with the face's O–H", "lengths_at_its_top_Å": {"O–H, parting": 1.42, "H–Cl, forming": 1.42, "Hf–O, forming": 2.1}, "reaction_energy_with_the_by_product_in_the_gas_eV": {"r²SCAN+rVV10": -0.5, "rev-vdW-DF2": -0.37, "optB88-vdW": -0.57, "HSE06-D3(BJ)": -0.67, "ωB97M-V": -0.64, "spread": "0.30 eV (60%)"}, "desorption_barrier_of_the_by_product_eV": {"r²SCAN+rVV10": 0.54, "rev-vdW-DF2": 0.43, "optB88-vdW": 0.52, "HSE06-D3(BJ)": 0.48, "ωB97M-V": 0.53, "spread": "0.11 eV (20%)"}, "vibrations": "calculated and estimated", "log10_prefactor_per_second_at_250_C": 13.1}, "other_reactions": [{"equation": "HfCl₄ → HfCl₃* + Cl*", "doubts": ["Some of these results are doubtful; see the notes after them."], "r²SCAN+rVV10": {"reaction_energy_eV": -0.55}, "notes_on_the_results": {"doubts": ["At 250 °C its product mostly falls back.", "Its saddle wasn't followed down to the reactants and the products.", "Other bonds changed too, or an inhibitor was pushed up, and the energies include that."]}}]}}, "precursor_on_a_layer_with_one_molecule_missing": {"Cu(111)": {"note": "These take the layer as given, though r²SCAN+rVV10 doesn't show it to stay at 350 °C.", "cell": "1.48 nm², with 199 atoms in the slab and its layer, 2×2 k-points and a cutoff of 510 eV", "not_searched": ["The products of scission of its Hf–Cl bond didn't keep their bonds as DFT relaxed them."], "whole_molecule": {"held_by": "no bond or hydrogen bond, going by distances", "shortest_distances_Å": {"its Hf to an inhibitor's H": 3.23}, "height_of_its_Hf_above_the_undisturbed_layer's_highest_heavy_atom_Å": 3.1, "bader_charge_of_the_bound_molecule_e": -0.01, "binding_energy_eV": {"r²SCAN+rVV10": -0.38, "rev-vdW-DF2": -0.32, "optB88-vdW": -0.5, "spread": "0.18 eV (47%)"}, "vibrations": "estimated", "desorption": {"log10_rate_constant_per_second": {"r²SCAN+rVV10": ["at once", "at once", "at once"], "rev-vdW-DF2": ["at once", "at once", "at once"], "optB88-vdW": [11.8, 12.8, "at once"]}}}}, "dried SiO₂": {"note": "These take the layer as given, though r²SCAN+rVV10 doesn't show it to stay at 350 °C.", "not_searched": ["The clean face's reaction HfCl₄ → HfCl₃* + Cl* wasn't searched here."], "whole_molecule": {"held_by": "bonding of its Hf to the face's O, bonding of its Cl to the face's Si and hydrogen bonding of its Cl to the face's H", "shortest_distances_Å": {"its Hf to the face's O": 2.14, "its Cl to the face's Si": 2.2}, "height_of_its_Hf_above_the_undisturbed_layer's_highest_heavy_atom_Å": 0.5, "bader_charge_of_the_bound_molecule_e": -0.07, "binding_energy_eV": {"rev-vdW-DF2": -1.21, "optB88-vdW": -1.36, "HSE06-D3(BJ)": -1.51}, "vibrations": "estimated", "desorption": {"log10_prefactor_per_second_at_250_C": 17.5, "log10_rate_constant_per_second": {"rev-vdW-DF2": [3.8, 6.5, 8.2], "optB88-vdW": [2.1, 7.1], "HSE06-D3(BJ)": [0.3, 3.6, 5.8]}}}, "fastest_reaction_by_r²SCAN+rVV10_at_250_C": {"equation": "HfCl₄ → HfCl₃* + Cl*", "sort": "scission of its Hf–Cl bond", "lengths_at_its_top_Å": {"Hf–Cl, parting": 2.48, "O–Si, parting": 3.19, "Hf–O, forming": 2.06, "Cl–Si, forming": 3.07}, "reaction_energy_eV": {"r²SCAN+rVV10": -3.3, "rev-vdW-DF2": -2.82, "optB88-vdW": -3.11, "HSE06-D3(BJ)": -3.56, "ωB97M-V": -3.32, "spread": "0.74 eV (22%)"}, "vibrations": "calculated and from the clean face and estimated", "log10_prefactor_per_second_at_250_C": 13.1}, "other_reactions": [{"equation": "O–H* + HfCl₄ → O–HfCl₃* + HCl", "r²SCAN+rVV10": {"reaction_energy_with_the_by_product_in_the_gas_eV": -0.16}}, {"equation": "[C₆H₅N]H* + HfCl₄ → [C₆H₅N]HfCl₃* + HCl, where the inhibitor's group is in square brackets", "doubts": ["Some of these results are doubtful; see the notes after them."], "r²SCAN+rVV10": {"reaction_energy_with_the_by_product_in_the_gas_eV": 0.38}, "notes_on_the_results": {"doubts": ["Its saddle wasn't followed down to the reactants and the products."]}}]}}, "run_times": {"about": "Measured hours of all the calculations that this pair draws on, most of which other records share. A card is a GPU.", "programs": ["dft", "dft", "PET-MAD-S 1.6.0", "dft-python", "simple-dftd3 1.7"], "r²SCAN+rVV10": {"core_hours": 885.26}, "rev-vdW-DF2": {"core_hours": 172.11}, "optB88-vdW": {"core_hours": 165.71}, "HSE06-D3(BJ)": {"core_hours": 69.62}, "ωB97M-V": {"core_hours": 188.55}, "searches, and other runs": {"core_hours": 741.34, "card_hours": 0.27}}}